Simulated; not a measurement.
{"formula": "CaInAlS4", "space_group": "Cmcm", "property": "elastic stiffness", "method": {"name": "r²SCAN, from the stresses under strains of about 1% with the atoms relaxed, at 0 K", "program": "dft", "known_error": "In our tests of r²SCAN on semiconductors and insulators without moments, the bulk modulus was typically 6% from the measured one (167 crystals), and the shear modulus 4%, mostly too high (57)."}, "notes": ["The constants are the independent ones, in Voigt's notation, with x along a and y in the plane of a and b.", "The first three moduli are a polycrystal's, as Hill's means of Reuss's and Voigt's bounds, and they give the sound speeds and the Debye temperature. The hydrostatic bulk modulus is a single crystal's, in the limit of zero pressure. The minimum conductivity is Cahill's estimate of what vibrations alone would carry in the same solid fully disordered, at high temperature, and isn't the crystal's.", "An elastically stable crystal can still have unstable vibrations.", "The remaining notes are on the crystal's structure and ground state.", "The gap in r²SCAN is typically 20 to 30% too narrow, by our tests."], "caution": "Some of these results are doubtful; see the notes after them.", "structure": {"cell": {"a": 7.555, "b": 11.586, "c": 7.733}, "sites": [["Ca", "4a", 0, 0, 0], ["In", "4c", 0, 0.3543, 0.25], ["Al", "4c", 0, 0.6413, 0.25], ["S", "8f", 0, 0.242, 0.5186], ["S", "8g", 0.2287, 0.5123, 0.25]], "relaxed_in": "r²SCAN", "starting_structure": "a calculated one from the Alexandria database"}, "values": {"bulk_modulus_GPa": 56.5, "shear_modulus_GPa": 18.7, "young_modulus_GPa": 50.6, "poisson_ratio": 0.35, "elastically_stable": true, "elastic_constants_GPa": {"C11": 95.6, "C12": 23.1, "C13": 23.9, "C22": 119, "C23": 44.3, "C33": 119, "C44": 7.7, "C55": 10.9, "C66": 14.5}, "density_g_per_cm3": 3.04, "hydrostatic_bulk_modulus_GPa": 55.7, "bulk_modulus_bounds_GPa": [55.7, 57.4], "shear_modulus_bounds_GPa": [14.7, 22.8], "universal_anisotropy_index": 2.8, "bulk_over_shear_modulus": 3.02, "young_moduli_along_x_y_z_GPa": [88.8, 100, 100], "linear_compressibilities_along_x_y_z_per_TPa": [8.02, 5.03, 4.91], "longitudinal_sound_speed_km_per_s": 5.17, "transverse_sound_speed_km_per_s": 2.48, "mean_sound_speed_km_per_s": 2.79, "debye_temperature_K": 287, "minimum_lattice_thermal_conductivity_W_per_m_K": 0.67}, "ground_state": {"method": "r²SCAN", "program": "dft", "energy_above_hull_meV_per_atom": 35, "magnetic_order": "none"}, "notes_on_the_results": {"notes": ["The crystal is so anisotropic that its polycrystal's shear modulus, and what follows from that, is only a rough guide."]}, "run_times": {"this_property": ["r²SCAN relaxation in a fixed cell for the elastic constants, 7 runs (14 atoms, 60 k-points): from 8 s (4 steps) to 18 s (6 steps) on 16 vCPUs (AMD EPYC), summing to 81 s."]}}